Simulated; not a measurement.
{"formula": "BiAl2S4", "space_group": "P4/nnc", "property": "point defect", "of": {"defect": "F on S's site"}, "method": {"name": "r²SCAN supercell at one k-point, searched from several starting structures in PBEsol, corrected for its size, and set against HSE06's band edges", "program": "VASP 6.6.1, with our DFT code for the band edges and the permittivity, and pydefect 0.10.1 for the correction", "known_error": "Twenty donors' levels were 0.15 eV from measured ones on average, but the seven deeper than 0.1 eV were 0.4 off and the worst 1.4; formation energies were 0.5 eV off for Schottky and Frenkel pairs, nearly all in halides, and a like calculation of neutral oxygen vacancies was 0.8 eV off."}, "notes": ["Charges from +1 to −1 were calculated, in a supercell of 56 atoms whose images lie 10.8 Å apart. There, at one mean-value k-point, away from Γ, VASP relaxed nine defect structures with PBEsol, and then, with r²SCAN, the best at each charge that the defect held. A relaxation stops, often at its first step in the second functional, once it is predicted to gain under 4 meV more in the first or 8 meV in the second, and that gain is counted. One that runs out of steps may have up to 50 meV left. The size correction (after Kumagai and Oba) uses a static permittivity of 7.6 to 15.8 by axis.", "The remaining notes are on the crystal's structure and ground state.", "Without spin–orbit coupling, the gap in r²SCAN of a compound of Pb, Bi or Po can be far wider than the real one, as it is in PbTe and Bi₂Te₃.", "With spin–orbit coupling a gap in r²SCAN is usually too narrow, so it needn't be nearer the real one than the gap without."], "caution": "Some of these results are doubtful; see the notes after them.", "structure": {"origin_choice": 2, "cell": {"a": 7.621, "c": 11.944}, "sites": [["Bi", "4e", 0.25, 0.25, 0.1188], ["Al", "4c", 0.25, 0.75, 0.75], ["Al", "4d", 0.25, 0.75, 0], ["S", "16k", 0.0895, 0.5944, 0.6251]], "relaxed_in": "r²SCAN", "starting_structure": "a calculated one from the Materials Project"}, "values": {"host_band_gap_eV": 3.38, "stable_charges": [1, 0, -1], "transition_levels": [{"charges": "+1/0", "above_valence_band_eV": 2.33, "below_conduction_band_eV": 1.04}, {"charges": "0/-1", "above_valence_band_eV": 2.37, "below_conduction_band_eV": 1.0}], "formation_energy_with_fermi_level_at_valence_band_top_eV": {"+1": -0.41, "0": 1.93, "-1": 4.3}, "formation_energy_with_fermi_level_in_mid_gap_eV": 1.28, "growth_for_these_energies": {"favours_the_defect": "most", "chemical_potentials_from_elements_at_0_K_eV": {"F": -4.63, "S": -1.02}, "in_equilibrium_with": ["elemental Bi", "solid Al₂S₃ from the Materials Project", "solid AlF₃ from the Materials Project"]}, "unpaired_electrons": {"+1": 0, "0": 1, "-1": 0}, "capture_of_a_carrier": {"charge_before": 0, "captures": "hole", "zero_phonon_line_eV": 2.33, "relaxation_energy_eV": 0.92, "mean_phonon_energy_meV": 25, "huang_rhys_factor": 37.1, "classical_barrier_to_nonradiative_capture_eV": 0.54, "emission_peak_if_radiative_eV": 1.41, "emission_width_at_300_K_eV": 0.53}}, "ground_state": {"method": "r²SCAN", "program": "our DFT code", "energy_above_hull_meV_per_atom": 0, "magnetic_order": "none"}, "notes_on_the_results": {"notes": ["Aligned by the mean electrostatic potential, HSE06's valence-band top lies 0.30 eV below r²SCAN's, and its conduction-band bottom 0.11 eV above r²SCAN's, whose gap is 2.97 eV with the supercell's settings. These values leave out spin–orbit coupling, which narrows the ground state's gap by 0.96 eV. Unless it is said below, a deep level stays put while those edges move, so its depth changes by that edge's shift.", "At a charge of +1, it has 2 Al at 1.87 Å, where S had 2 Al at 2.27 Å, and lies 0.8 Å off the site. At a charge of 0, with one unpaired electron and 75% of the atoms' spin on one Bi, it has 2 Al at 1.85 Å, where S had 2 Al at 2.27 Å, and lies 0.8 Å off the site. At a charge of −1, it has 2 Al at 1.77 to 2.02 Å, where S had 2 Al at 2.27 Å, and lies 1.0 Å off the site.", "At a charge of 0 the defect can capture a hole from the valence-band top, which frees 2.33 eV. The atoms then move, by 5.1 amu^½ Å in mass-weighted distance, and give 0.92 eV to phonons, so the emission peaks at 1.41 eV. Of that relaxation, 0.17 eV is the correction for the cell's size, mostly for the ions' polarisation beyond it. The motion and its forces are only those within the cell. By the forces that set off that motion, the phonons' mean energy is 25 meV, and so the Huang–Rhys factor is 37. That makes the band 0.36 eV wide at half its height in the cold, and 0.53 eV at 300 K. The two states' parabolas cross 0.54 eV up, which is the classical barrier to capture without light. Any error in HSE06's gap passes into these energies. Stiff modes rule the phonons' mean energy, so the Huang–Rhys factor is a lower bound. The hole is taken from its band's edge, though by this method it first traps itself in this crystal, by 0.30 eV, which would lower the zero-phonon line by as much. In our tests in GaN, this method's emission peaks were 0.15 to 0.9 eV too low.", "F₂ is taken as no richer than at 1000 K and 1 bar, and all else is at 0 K. With the Fermi level less than 0.41 eV above the valence-band top its energy is below zero, so it would form until it had pushed the Fermi level back.", "The charge 0 is stable by only 0.02 eV, which is within this method's error, so it may not be stable at all. Only the nearest neighbours are listed, so longer bonds may be left out. In such a compound of Bi, HSE06's gap may be too wide as well as too narrow, and the levels' depths err with it. The edges' error also passes into the formation energies of charged states, and of those with a shallow or localised carrier."]}, "run_times": {"this_property": ["Our DFT code, r²SCAN single point (28 atoms, 18 k-points): 14 s on 4 vCPUs (AMD EPYC).", "Our DFT code, HSE06 single point with band energies (28 atoms, 18 k-points, bands at 4 k-points): 2.2 min on 32 vCPUs (AMD EPYC).", "Our DFT code, r²SCAN single point with band energies (28 atoms, 32 k-points, bands at 4 k-points): 23 s on 4 vCPUs (AMD EPYC).", "Our DFT code, r²SCAN DFPT Γ-point phonons, permittivity and Born charges with their ground state (28 atoms, 18 k-points, further k-points of its own for the field's response): 62 s on 16 vCPUs (AMD EPYC).", "pydefect, finite-size charge corrections, 10 runs: 2 s each on 4 vCPUs, summing to 20 s.", "Its runs, timed or not, include those on the perfect crystal, and any on an element, but not those behind its hull of competing phases."]}}